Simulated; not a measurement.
{"formula": "InPuO4", "space_group": "Cmmm", "property": "relaxed structure and formation energy", "method": {"name": "r²SCAN", "program": "dft", "known_error": "On compounds of Pa to Cm in our tests, with or without rVV10, it missed over 50 measured formation enthalpies by 0.07 to 0.08 eV per atom and 147 volumes by 2.2% on average."}, "notes": ["A learned potential took the relaxation's first steps, and DFT finished it. No distortion of lower symmetry was looked for, except any that an order of spins or orbitals brings, so the crystal may be unstable against one.", "The values with spin–orbit coupling rest on a further run, with no atom moved and the spins started along c. All the others leave it out. With Pa to Cm we haven't tested the coupling's effect on the formation energy against measurement, and it can differ much between functionals and between programs.", "The hull is built from a list of measured and predicted phases of these elements, in the same method. Most of those were relaxed by a learned potential and then loosely by DFT, which in a few left the potential's cell as it was.", "In our tests the cohesive energies of Th to Cm missed by up to 1 eV per atom.", "The density takes Pu's mass number as 244.", "A label such as O1 counts that element's sites, in the structure's order.", "Our list of phases has no other structure of this formula, so none was compared.", "A partly filled 5f shell has several states in r²SCAN, and a calculation can end in one that is up to 0.1 eV per atom above the lowest, with another gap and another ranking of the magnetic orders.", "The moments on plutonium are the spins alone, without the orbital moment, which opposes the spin and is usually as large or larger. The real moments on plutonium, and their order, may be quite different, or they may vanish.", "Plutonium has no stable isotope, so this crystal is radioactive.", "Its gap is called direct or indirect in the zone of the magnetic cell, which is twice as large as the crystal's primitive cell and folds its bands. r²SCAN puts the filled 5f levels of plutonium too high and the empty ones too low, so the real gap may be much wider than r²SCAN's, as it was by 1.5 to 2 eV in our tests of three dioxides.", "r²SCAN can choose the wrong magnetic order, or give one to a crystal that really has none."], "caution": "Some of these results are doubtful; see the notes after them.", "structure": {"cell": {"a": 6.836, "b": 6.915, "c": 3.472}, "sites": [["In", "2a", 0, 0, 0], ["Pu", "2c", 0.5, 0, 0.5], ["O", "4h", 0.1978, 0, 0.5], ["O", "4i", 0, 0.3094, 0]], "relaxed_in": "r²SCAN", "before_relaxation": {"source": "a calculated one from the Alexandria database", "space_group": "Cmmm", "cell": {"a": 6.954, "b": 7.061, "c": 3.447}, "sites": [["In", "2a", 0, 0, 0], ["Pu", "2c", 0.5, 0, 0.5], ["O", "4h", 0.1983, 0, 0.5], ["O", "4i", 0, 0.3128, 0]]}}, "values": {"formation_energy_eV_per_atom": -2.504, "energy_above_hull_meV_per_atom": 60, "cohesive_energy_eV_per_atom": 5.34, "band_gap_eV": 0.74, "gap_is_direct": false, "least_direct_gap_eV": 0.88, "density_g_per_cm3": 8.56, "volume_Å3_per_atom": 13.68, "magnetic_order": "antiferromagnetic", "kind_of_order_is_decided_in_this_method": true, "net_moment_μB_per_formula_unit": 0.0, "formation_energy_with_spin_orbit_eV_per_atom": -2.564, "band_gap_with_spin_orbit_eV": 0.8, "dimensions_of_bonding": 3, "is_polar": false, "nearest_neighbours_Å": {"Pu–O": 2.07, "In–O": 2.14}, "neighbours": {"In": "6 O (2 at 2.14 and 4 at 2.20 Å) [InO₆ octahedron, angles 76 to 104°]", "Pu": "6 O (2 at 2.07 and 4 at 2.18 Å) [PuO₆ octahedron, angles 74 to 106°]", "O1": "1 Pu at 2.07 Å and 2 In at 2.20 Å", "O2": "1 In at 2.14 Å and 2 Pu at 2.18 Å"}, "shortest_distances_of_other_pairs_Å": {"In–In": 3.47, "Pu–Pu": 3.47, "In–Pu": 3.83}, "lowest_mixture_of_other_formulas": [{"formula": "PuO2", "space_group": "Fm-3m", "share_of_atoms": 0.5, "formation_energy_eV_per_atom": -3.581, "structure_is_from": "the Materials Project"}, {"formula": "In2O3", "space_group": "Ia-3", "share_of_atoms": 0.417, "formation_energy_eV_per_atom": -1.851, "structure_is_from": "the Materials Project"}, {"formula": "O2", "space_group": "C2/m", "share_of_atoms": 0.083, "formation_energy_eV_per_atom": -0.028, "structure_is_from": "the Materials Project"}], "energy_above_that_mixture_meV_per_atom": 60}, "notes_on_the_results": {"notes": ["Through its 6 O, In shares edges with 2 In, and corners with 8 Pu. Through its 6 O, Pu shares edges with 2 Pu, and corners with 8 In.", "The formation energy is relative to tetragonal In, distorted δ-Pu (not its usual form, antiferromagnetic in r²SCAN, unlike the real metal) and O₂ molecules.", "In its magnetic order, a distortion strains the crystal by up to 0.9% and shifts atoms by up to 0.02 Å, which is averaged out in the structure that is given."]}, "run_times": {"relaxation_and_ground_state": ["The learned potential PET-OMat, first guess at the structure, which DFT may not use (6 atoms): 6 s on 4 vCPUs (AMD EPYC).", "r²SCAN single point, 12 runs: from 15 s (6 atoms, 216 k-points, light settings) to 91 s (12 atoms, 126 k-points, spin-polarised, light settings) on 4 vCPUs (Intel Xeon), summing to 6.5 min.", "r²SCAN single point, 13 runs (spin-polarised): from 6 s (12 atoms, 108 k-points, light settings) to 58 s (24 atoms, 54 k-points, light settings) on 16 vCPUs, summing to 5.7 min.", "r²SCAN relaxation, 2 runs (spin-polarised, 8 steps): 37 s (6 atoms, 448 k-points) and 79 s (12 atoms, 120 k-points) on 16 vCPUs (Intel Xeon).", "r²SCAN single point with band energies, 2 runs (12 atoms, 224 k-points, spin-polarised): 11 s (bands at 37 k-points) and 53 s (bands at 234 k-points) on 16 vCPUs.", "r²SCAN single point with band energies (12 atoms, 72 k-points, bands at 14 k-points, spin-polarised): 51 s on 4 vCPUs (Intel Xeon).", "r²SCAN+SOC single point with band energies (12 atoms, 72 k-points, bands at 14 k-points): 3.4 min on 16 vCPUs (Intel Xeon).", "Together these used 3.7 vCPU-hours."]}}